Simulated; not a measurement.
{"formula": "PtGeSe4", "space_group": "C2/m", "property": "phonon spectrum", "method": {"name": "harmonic phonons by finite displacements in r²SCAN+rVV10", "program": "The DFT code for the forces and phonopy 4.13 for the interpolation, with our own scripts for the force constants and sums", "known_error": "In our tests of r²SCAN on insulators without moments, the highest optical frequency at Γ, without any longitudinal shift, was typically 1.3% from the measured one (91 crystals) and the entropy at 298 K 1.2% (62), with nine in ten within about 6 and 4%, but one soft polar mode was 30% too low."}, "notes": ["The force constants are from frozen waves at 6 distinct wavevectors, on a superlattice that is at least 7 Å across.", "The LO–TO splitting is from Born charges and ε∞ found by perturbation theory with r²SCAN.", "The optical frequencies at Γ are without the shift of the longitudinal modes.", "The sums over the modes are given whether or not the crystal survives to each temperature, and leave out anharmonicity and thermal expansion.", "An instability between the calculated wavevectors could be missed, as could a weak one to a uniform strain.", "The Debye temperature is that of a Debye spectrum with the same mean frequency, and can lie far from the usual one, which rests on the sound waves.", "The dispersion's lines are in the reciprocal axes of the conventional cell, and run from Γ up to the wave that doubles the primitive cell. A point with * is interpolated, which is least sure for the lowest branches, and can make a real mode imaginary. At ζ = 0 the longitudinal modes have their shift for that direction. On a superlattice under 10 Å across, a low mode with * can be off by half or more, as one was in our test of HfVGe.", "Wavevectors q are in the reciprocal axes of the conventional cell.", "The values leave out spin–orbit coupling."], "caution": "Some of these results are doubtful; see the notes after them.", "structure": {"cell": {"a": 11.786, "b": 3.66, "c": 6.29, "beta": 100.46}, "sites": [["Pt", "2a", 0, 0, 0], ["Ge", "2d", 0, 0.5, 0.5], ["Se", "4i", 0.124, 0, 0.368], ["Se", "4i", 0.382, 0, 0.1223]], "relaxed_in": "r²SCAN+rVV10", "starting_structure": "a calculated one from the Alexandria database"}, "values": {"has_imaginary_modes": false, "highest_frequency_cm-1": 257, "optical_frequencies_at_gamma_cm-1": [102, 102, 124, 156, 160, 160, 178, 184, 192, 200, 218, 219, 220, 237, 251], "highest_longitudinal_frequency_at_gamma_cm-1": 257, "frequencies_at_zone_boundary_cm-1": {"q = (1, 0, 0)": [25, 26, 41, 97, 105, 116, 150, 161, 168, 177, 182, 193, 203, 217, 218, 222, 240, 249], "q = (1, 0, 1/2)": [51, 51, 67, 76, 102, 124, 134, 154, 178, 180, 190, 200, 207, 211, 217, 225, 234, 253], "q = (0, 0, 1/2)": [54, 56, 66, 72, 102, 128, 137, 154, 180, 181, 189, 200, 209, 213, 213, 225, 230, 254], "q = (1/2, 1/2, 0)": [79, 83, 120, 127, 139, 149, 163, 164, 167, 181, 186, 187, 206, 207, 209, 220, 222, 232], "q = (1/2, 1/2, 1/2)": [85, 92, 93, 116, 139, 144, 150, 166, 175, 180, 182, 186, 193, 199, 217, 219, 238, 241]}, "dispersion_cm-1": {"(ζ, 0, 0)": {"ζ = 0": [0, 0, 0, 102, 103, 124, 156, 160, 161, 178, 184, 192, 200, 217, 220, 220, 238, 252], "ζ = 1/4*": [9, 10, 15, 102, 102, 123, 154, 160, 162, 178, 183, 193, 201, 218, 219, 220, 239, 252], "ζ = 1/2*": [17, 18, 29, 100, 103, 120, 152, 160, 165, 177, 182, 193, 202, 218, 219, 220, 239, 250], "ζ = 3/4*": [23, 24, 38, 97, 104, 117, 151, 161, 167, 177, 182, 193, 203, 217, 219, 221, 240, 249], "ζ = 1": [25, 26, 41, 97, 105, 116, 150, 161, 168, 177, 182, 193, 203, 217, 218, 222, 240, 249]}, "(0, ζ, 0)": {"ζ = 0": [0, 0, 0, 102, 108, 124, 156, 160, 178, 178, 184, 192, 200, 219, 220, 227, 237, 251], "ζ = 1/4*": [45, 61, 96, 101, 140, 142, 155, 159, 176, 179, 183, 197, 206, 211, 212, 225, 227, 237], "ζ = 1/2*": [76, 85, 119, 129, 138, 150, 163, 164, 166, 182, 186, 188, 206, 208, 208, 220, 222, 232], "ζ = 3/4*": [50, 71, 96, 101, 138, 143, 154, 160, 177, 179, 180, 196, 202, 209, 212, 224, 227, 236], "ζ = 1": [25, 26, 41, 97, 105, 116, 150, 161, 168, 177, 182, 193, 203, 217, 218, 222, 240, 249]}, "(0, 0, ζ)": {"ζ = 0": [0, 0, 0, 102, 102, 124, 156, 160, 172, 178, 184, 192, 205, 217, 219, 220, 251, 254], "ζ = 1/8*": [12, 19, 31, 97, 99, 126, 156, 159, 171, 178, 184, 193, 205, 217, 218, 220, 249, 254], "ζ = 1/4*": [25, 38, 61, 86, 91, 131, 151, 157, 175, 179, 185, 196, 207, 215, 216, 220, 243, 254], "ζ = 3/8*": [39, 54, 71, 82, 87, 135, 139, 155, 179, 179, 188, 199, 209, 214, 214, 222, 236, 254], "ζ = 1/2": [54, 56, 66, 72, 102, 128, 137, 154, 180, 181, 189, 200, 209, 213, 213, 225, 230, 254]}}, "density_of_states": {"bin_width_cm-1": 20, "percent_of_modes": [0, 2, 4, 5, 9, 4, 7, 9, 14, 15, 17, 10, 4]}, "mean_frequency_cm-1": 163, "mean_frequency_by_element_cm-1": {"Pt": 151, "Ge": 172, "Se": 164}, "debye_temperature_of_the_mean_frequency_K": 313, "widest_gap_cm-1": 0, "zero_point_energy_meV_per_atom": 30.4, "vibrational_free_energy_meV_per_atom": {"50 K": 30, "100 K": 26, "200 K": 7, "298 K": -23, "600 K": -157, "1000 K": -395}, "vibrational_entropy_J_per_K_mol_atoms": {"50 K": 3.3, "100 K": 11.1, "200 K": 24.5, "298 K": 33.7, "600 K": 50.6, "1000 K": 63.2}, "isochoric_heat_capacity_J_per_K_mol_atoms": {"50 K": 6.7, "100 K": 15.9, "200 K": 22.0, "298 K": 23.6, "600 K": 24.6, "1000 K": 24.8}, "isochoric_specific_heat_at_298_K_J_per_g_K": 0.242, "mean_on_site_force_constant_N_per_m": {"Pt": 315, "Ge": 143, "Se": 137}, "rms_displacement_along_one_axis_at_298_K_Å": {"Pt": 0.072, "Ge": 0.09, "Se": 0.086}, "rms_displacement_along_one_axis_at_0_K_Å": {"Pt": 0.028, "Ge": 0.041, "Se": 0.04}, "rms_displacement_by_axis_at_298_K_Å": {"Pt": {"a": 0.086, "b": 0.062, "c": 0.063}, "Ge": {"a": 0.111, "b": 0.079, "c": 0.076}, "Se": {"a": 0.093, "b": 0.082, "c": 0.082}}}, "ground_state": {"method": "r²SCAN+rVV10", "program": "dft", "energy_above_hull_meV_per_atom": 0, "magnetic_order": "none"}, "notes_on_the_results": {"notes": ["The zone's boundary is listed only where a wave doubles the cell. The softest mode there has 53% of its kinetic energy on Se, 34% on Pt and 13% on Ge, and moves the atoms mostly along b.", "The spectrum has no gap wider than 6 cm⁻¹.", "The displacements are rough, since they rest on long waves that slide layers, chains or molecules past one another.", "The remaining notes are on the crystal's structure and ground state.", "At its size, the gap in r²SCAN+rVV10 is typically 20 to 40% too narrow, by our tests, and can be under half the real one."]}, "run_times": {"this_property": ["r²SCAN+rVV10 single point (6 atoms, 480 k-points): 22 s on 4 vCPUs (AMD EPYC).", "r²SCAN+rVV10 single point, 57 runs: from 9 s (6 atoms, 480 k-points) to 39 s (12 atoms, 240 k-points) on 16 vCPUs (AMD EPYC), summing to 23 min.", "r²SCAN DFPT permittivity and Born charges with their ground state (6 atoms, 200 k-points, 864-point k-mesh for the density and further k-points of its own for the field's response): 77 s on 16 vCPUs (AMD EPYC).", "phonopy, phonon spectrum and thermal properties from given force constants (6 atoms): 3 s on 4 vCPUs (AMD EPYC).", "phonopy, phonon density of states from given force constants (6 atoms): 2 s on 4 vCPUs (AMD EPYC).", "phonopy, phonon dispersion from given force constants (6 atoms): 1 s on 4 vCPUs (AMD EPYC).", "Together these used 6.4 vCPU-hours."]}}